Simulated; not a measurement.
{"formula": "TaNiTe5", "space_group": "Cmcm", "property": "Seebeck coefficient against doping and temperature", "of": {"carriers": "electrons"}, "method": {"name": "Boltzmann equation at a constant relaxation time, on HSE06's bands with spin–orbit coupling, as our own script fitted them to its levels and r²SCAN's", "program": "The DFT code and BoltzTraP2 26.3.1", "known_error": "In our tests on five undoped semimetals at 300 K, it had the wrong sign in two, and missed the measured coefficients by 8 to 79 μV/K, while it gave another, Fe₂VAl, a false gap of about 1 eV. In later tests with the DFT code on ScAs and WSi₂, whose bands overlap by over 1 eV, it had the right signs, and missed their small coefficients by up to 7 μV/K. Our only test on a doped crystal whose bands overlap by over 0.1 eV in r²SCAN was Cu₃SbSe₄, which is really a semiconductor, and there it missed measured coefficients by up to 370 μV/K. Our checks add no k-points between the lines that a note describes, so a value can occasionally be off by several times what they show, above all where many bands cross near an edge, as in a supercell."}, "notes": ["Each mass is that of one parabolic band with as many electrons and the same conductivity or Seebeck coefficient. Those are of the electrons alone, and count the undoped crystal's own among them.", "The values without an axis are for grains of all orientations side by side.", "While one sign of carrier conducts, the coefficient depends on how the relaxation time changes with energy, and not on its length. The second set of values has scattering in proportion to the density of states, which in doped crystals missed measurements by more, nearly always falling short, and sometimes had the wrong sign. Among undoped semimetals it had the measured sign in CoSi, NbP, NbAs, TaAs and ScAs, but on r²SCAN's bands not in Fe₂VAl.", "Doping only moves the Fermi level in the static crystal's bands, which is crude at 10²¹ per cm³. Phonon drag and polarons are left out, and whether the crystal can be so doped or so heated isn't calculated."], "caution": "Some of these results are doubtful; see the notes after them.", "values": {"net_doping_per_cm3": [1e+18, 1e+19, 1e+20, 1e+21], "seebeck_coefficient_microvolt_per_K": {"300 K": [-1, -1, -1, -3], "600 K": [-3, -3, -3, -5], "900 K": [-5, -5, -5, -6]}, "seebeck_coefficient_with_scattering_by_density_of_states_microvolt_per_K": {"300 K": [-2, -1, 0, 24], "600 K": [2, 2, 4, 18], "900 K": [-1, 0, 1, 13]}, "seebeck_coefficient_by_axis_microvolt_per_K": {"a": {"300 K": [1, 1, 2, 4], "600 K": [2, 2, 3, 8], "900 K": [4, 4, 4, 11]}, "b": {"300 K": [15, 15, 15, 1], "600 K": [23, 23, 22, 9], "900 K": [29, 29, 28, 16]}, "c": {"300 K": [-11, -11, -10, -20], "600 K": [-24, -24, -25, -32], "900 K": [-36, -36, -37, -43]}}, "conductivity_over_relaxation_time_1e18_per_ohm_m_s": {"300 K": [170, 170, 170, 170], "600 K": [170, 170, 170, 170], "900 K": [170, 170, 170, 170]}, "conductivity_over_relaxation_time_by_axis_1e18_per_ohm_m_s": {"a": {"300 K": [350, 350, 350, 330], "600 K": [340, 340, 340, 330], "900 K": [340, 340, 340, 330]}, "b": {"300 K": [28, 28, 27, 24], "600 K": [29, 29, 28, 25], "900 K": [30, 30, 29, 27]}, "c": {"300 K": [130, 130, 130, 160], "600 K": [130, 130, 130, 160], "900 K": [140, 140, 140, 160]}}, "undoped_seebeck_coefficient_microvolt_per_K": {"300 K": -1, "600 K": -3, "900 K": -5}, "undoped_seebeck_coefficient_with_scattering_by_density_of_states_microvolt_per_K": {"300 K": -2, "600 K": 2, "900 K": -1}, "undoped_seebeck_coefficient_by_axis_microvolt_per_K": {"a": {"300 K": 1, "600 K": 2, "900 K": 4}, "b": {"300 K": 15, "600 K": 23, "900 K": 29}, "c": {"300 K": -11, "600 K": -24, "900 K": -36}}, "undoped_conductivity_over_relaxation_time_1e18_per_ohm_m_s": {"300 K": 170, "600 K": 170, "900 K": 170}, "undoped_conductivity_over_relaxation_time_by_axis_1e18_per_ohm_m_s": {"a": {"300 K": 350, "600 K": 340, "900 K": 340}, "b": {"300 K": 28, "600 K": 29, "900 K": 30}, "c": {"300 K": 130, "600 K": 130, "900 K": 140}}, "undoped_carriers_of_each_sign_per_cm3": {"300 K": 2.9e+21, "600 K": 2.9e+21, "900 K": 3e+21}, "fermi_level_above_the_conduction_band_bottom_eV": {"300 K": [1.36, 1.36, 1.37, 1.48], "600 K": [1.36, 1.36, 1.37, 1.47], "900 K": [1.36, 1.36, 1.37, 1.46]}, "conductivity_mass_in_electron_masses": {"300 K": [1.7, 1.7, 1.7, 1.6], "600 K": [1.6, 1.6, 1.6, 1.5], "900 K": [1.6, 1.6, 1.6, 1.5]}, "seebeck_mass_in_electron_masses": {"300 K": [null, null, null, 1.7], "600 K": [0.57, 0.58, 0.64, 1.3], "900 K": [0.7, 0.7, 0.74, 1.2]}, "highest_power_factor_over_relaxation_time_1e10_W_per_m_K2_s": {"300 K": null, "600 K": 0.38, "900 K": 0.58}, "doping_at_that_power_factor_per_cm3": {"300 K": null, "600 K": 1e+21, "900 K": 1e+21}, "seebeck_coefficient_at_that_power_factor_microvolt_per_K": {"300 K": null, "600 K": -5, "900 K": -6}, "overlap_of_these_bands_eV": 2.39}, "structure": {"cell": {"a": 3.682, "b": 13.438, "c": 15.102}, "sites": [["Ni", "4a", 0, 0, 0], ["Ta", "4c", 0, 0.4884, 0.25], ["Te", "4c", 0, 0.8298, 0.25], ["Te", "8f", 0, 0.0993, 0.1446], ["Te", "8f", 0, 0.3957, 0.0741]], "relaxed_in": "r²SCAN+rVV10", "starting_structure": "a calculated one from the Materials Project"}, "ground_state": {"method": "r²SCAN+rVV10", "program": "dft", "energy_above_hull_meV_per_atom": 0, "magnetic_order": "none"}, "notes_on_the_results": {"notes": ["The bands are r²SCAN's, corrected by a fit to HSE06's own levels at 48 k-points. Near the edges the fit misses a point that is left out of it by about 18 meV, on average.", "The bands have an overlap of 2.39 eV, against an overlap of 2.04 eV in r²SCAN with spin–orbit coupling. A narrow gap or an overlap can change much with the method, and these results with it. HSE06 was made self-consistent on a thin k-mesh, which can widen a narrow gap by about 0.05 eV.", "The sums count the calculated bands' states within 1.2 eV of the band edges, with BoltzTraP2's limit on the Fermi function's argument (fd._FD_XMAX) set to 60. For the second set, our script finds the mean squared velocity at each energy in bins of 0.005 meV, on up to eight randomly shifted k-meshes.", "BoltzTraP2 interpolated the bands from 2,611 k-points that symmetry leaves distinct, and misses further points in and around the overlap by about 3 meV. The crystal's lattice planes lie up to 15.1 Å apart, so each k-point near a band edge was put on a line of 12 across the zone, at right angles to those planes. As a check, the sums were repeated with lines of half as many, and with a Fourier series that is smoother from one line to the next, and on a coarser mesh of the interpolated bands, each time with other random shifts. That changes the given tables of Seebeck coefficients and conductivities by 2% or less, with a coefficient's size taken as at least 86 μV/K and at most 500. Any that it changes by over 5%, or doesn't give, is null, as is an axis's coefficient wherever its conductivity is. So is any mass or power factor that rests on one, or itself changes by over 10%, or whose best doping isn't settled.", "If the real crystal has a gap, even HSE06 may leave it too narrow or closed, since the structure was relaxed without one, which can move the bonds that set it.", "The undoped crystal's own electrons and holes change the coefficient by 10 μV/K or more up to 10²⁰ per cm³ at 300 K, up to 10²⁰ at 600 K and up to 10²¹ at 900 K, and the second set's often at heavier doping and lower temperature too. Those values hang on the overlap, and on giving electrons and holes the same relaxation time.", "The undoped values hang on the overlap, and the coefficient above all on the assumption that electrons and holes have the same relaxation time. At 600 K the two sets disagree even in its sign, so the bands alone don't settle it.", "The highest power factor is sought among the dopings of 10¹⁷ to 10²¹ per cm³ that give the coefficient the carriers' own sign, and leave the Fermi level within 0.5 eV of the overlap. At 600 and 900 K it is still rising at one of those limits. At 600 and 900 K its coefficient is under 100 μV/K in size, so the carriers' own conduction of heat would leave a poor thermoelectric."]}, "run_times": {"this_property": ["r²SCAN single point (14 atoms, 24 k-points): 13 s on 4 vCPUs (AMD EPYC).", "r²SCAN single point (14 atoms, 324 k-points): 16 s on 16 vCPUs (AMD EPYC).", "r²SCAN single point with band energies (14 atoms, 225 k-points, bands at 124 k-points): 22 s on 16 vCPUs (AMD EPYC).", "r²SCAN+SOC single point with band energies, 17 runs (14 atoms, 160 k-points): from 42 s (bands at 6 k-points) to 2.3 min (bands at 66 k-points) on 16 vCPUs, summing to 25 min.", "Gaussian-process model of a hybrid's correction to the bands, 4 runs: 2 s each on 4 vCPUs (AMD EPYC), summing to 8 s.", "HSE06+SOC single point with band energies, 7 runs (14 atoms, 12 k-points, bands at 6 k-points, light settings): 94 s to 2.2 min each on 32 vCPUs, summing to 13 min.", "r²SCAN+SOC single point with band energies, 27 runs (14 atoms, 160 k-points): from 74 s to 14 min (both of those: bands at 68 k-points) on 16 vCPUs (Intel Xeon), summing to 1.7 h.", "BoltzTraP2, band interpolation and Boltzmann transport, 3 runs (14 atoms, 30 bands): from 3.7 min (2,152 irreducible k-points) to 4.8 min (2,611 irreducible k-points) on 16 vCPUs (AMD EPYC), summing to 13 min.", "BoltzTraP2, band interpolation and Boltzmann transport (14 atoms, 30 bands, 2,611 irreducible k-points): 2.4 min on 4 vCPUs (AMD EPYC).", "Together these used 45 vCPU-hours."]}}